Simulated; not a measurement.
{"formula": "Ti2V4C3P3", "space_group": "C2/c", "property": "relaxed structure and formation energy", "method": {"name": "r²SCAN", "program": "dft", "known_error": "On compounds other than oxides and halides in our tests, it missed measured formation enthalpies by 0.06 eV per atom and volumes by 1.6% on average. Its competing phases and elements may have used any of our builds. Put on one zero, their energies agreed within 0.13 meV per atom in nine of ten, but about one magnetic run in fifty ended in another state."}, "notes": ["A learned potential took the relaxation's first steps, and DFT finished it. No distortion of lower symmetry was looked for, except any that an order of spins or orbitals brings, so the crystal may be unstable against one.", "The hull is built from a list of measured and predicted phases of these elements, in the same method. Most of those were relaxed by a learned potential and then loosely by DFT, which in a few left the potential's cell as it was.", "In our tests the cohesive energies of 22 transition metals missed by 0.4 eV per atom on average, and a compound carries its elements' errors in proportion.", "The states at the Fermi level are averaged over about 0.1 eV.", "A label such as V1 counts that element's sites, in the structure's order.", "The formation energy is relative to ω-Ti (lower in r²SCAN than its usual form), bcc V, graphite and black P (measured enthalpies usually start from red P or else from white P, which lies higher).", "Our list of phases has no other structure of this formula, so none was compared."], "structure": {"cell": {"a": 9.306, "b": 5.378, "c": 11.45, "beta": 105.7}, "sites": [["Ti", "8f", 0.0484, 0.0829, 0.8967], ["V", "8f", 0.1158, 0.4154, 0.0968], ["V", "8f", 0.2183, 0.4172, 0.4033], ["C", "4c", 0.25, 0.25, 0], ["C", "8f", 0.0842, 0.253, 0.5], ["P", "4e", 0, 0.5724, 0.25], ["P", "8f", 0.1722, 0.089, 0.2498]], "relaxed_in": "r²SCAN", "before_relaxation": {"source": "a calculated one from the Open Quantum Materials Database", "space_group": "C2/c", "cell": {"a": 9.302, "b": 5.37, "c": 11.508, "beta": 105.63}, "sites": [["Ti", "8f", 0.0484, 0.083, 0.8967], ["V", "8f", 0.1156, 0.4151, 0.0965], ["V", "8f", 0.2186, 0.4172, 0.4036], ["C", "4c", 0.25, 0.25, 0], ["C", "8f", 0.0845, 0.2538, 0.5], ["P", "4e", 0, 0.5715, 0.25], ["P", "8f", 0.1724, 0.0885, 0.2499]]}}, "values": {"formation_energy_eV_per_atom": -0.909, "energy_above_hull_meV_per_atom": 0, "cohesive_energy_eV_per_atom": 6.0, "band_gap_eV": 0.0, "states_at_fermi_level_per_eV_per_atom": 0.32, "unenhanced_sommerfeld_coefficient_mJ_per_K2_per_mol_of_atoms": 0.75, "density_g_per_cm3": 5.16, "volume_Å3_per_atom": 11.49, "magnetic_order": "none", "dimensions_of_bonding": 3, "is_polar": false, "nearest_neighbours_Å": {"V–C": 2.08, "Ti–C": 2.13, "V–P": 2.43}, "neighbours": {"Ti": "3 C (2 at 2.13 and 1 at 2.14 Å), 3 P (1 at 2.45 and 2 at 2.46 Å), 8 V at 2.84 to 3.11 Å and 2 Ti at 2.89 and 3.23 Å [TiC₃P₃ octahedron, angles 81 to 95°]", "V1 and V2": "3 C at 2.08 Å, 3 P at 2.43 to 2.44 Å, 5 V at 2.79 to 3.11 Å and 4 Ti at 2.84 to 3.11 Å [VC₃P₃ octahedron, angles 77 to 97°]", "C1 and C2": "4 V at 2.08 Å and 2 Ti at 2.13 to 2.14 Å", "P1 and P2": "4 V at 2.43 to 2.44 Å and 2 Ti at 2.45 to 2.46 Å"}, "lowest_mixture_of_other_formulas": [{"formula": "TiVCP", "space_group": "P-3m1", "share_of_atoms": 0.667, "formation_energy_eV_per_atom": -0.972, "structure_is_from": "our own calculations"}, {"formula": "V2CP", "space_group": "P6_3/mmc", "share_of_atoms": 0.333, "formation_energy_eV_per_atom": -0.783, "structure_is_from": "the Materials Project"}], "energy_above_that_mixture_meV_per_atom": 0}, "notes_on_the_results": {"notes": ["Through its 3 C and 3 P, Ti shares a face with 1 Ti, edges with 1 Ti and 8 V, and corners with 1 Ti (Ti–C–Ti 180°) and 8 V. Through its 3 C and 3 P, each V shares a face with 1 V, edges with 4 Ti and 5 V, and corners with 4 Ti and 5 V (V–C/P–V 140 to 180°).", "No lower state came from starting with parallel or opposed spins."]}, "run_times": {"relaxation_and_ground_state": ["The learned potential PET-OMat, first guess at the structure, which DFT may not use (24 atoms): 11 s on 4 vCPUs (Intel Xeon).", "r²SCAN single point (24 atoms, 36 k-points, spin-polarised): 32 s on 4 vCPUs (AMD EPYC).", "r²SCAN single point, 11 runs: from 8 s (24 atoms, 144 k-points, light settings) to 36 s (48 atoms, 72 k-points, spin-polarised, light settings) on 16 vCPUs (AMD EPYC), summing to 3.9 min.", "r²SCAN relaxation (24 atoms, 144 k-points, 6 steps): 23 s on 16 vCPUs (AMD EPYC).", "r²SCAN single point with band energies (24 atoms, 192 k-points, bands at 219 k-points): 32 s on 16 vCPUs (AMD EPYC).", "Together these used 80 vCPU-minutes."]}}